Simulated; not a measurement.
{"formula": "AgCuGa2O4", "space_group": "P-6m2", "property": "Seebeck coefficient against doping and temperature", "of": {"carriers": "electrons"}, "method": {"name": "Boltzmann equation at a constant relaxation time, on HSE06's bands with spin–orbit coupling, as our own script fitted them to its levels and r²SCAN's", "program": "The DFT code and BoltzTraP2 26.3.1", "known_error": "In our tests on 16 doped crystals with gaps under 1 eV in r²SCAN, it missed 66 measured coefficients by 20 μV/K in the median, and nine in ten by under 70. Our checks add no k-points between the lines that a note describes, so a value can occasionally be off by several times what they show, above all where many bands cross near an edge, as in a supercell."}, "notes": ["Each mass is that of one parabolic band with as many electrons and the same conductivity or Seebeck coefficient.", "The values without an axis are for grains of all orientations side by side.", "While one sign of carrier conducts, the coefficient depends on how the relaxation time changes with energy, and not on its length. The second set of values has scattering in proportion to the density of states, which in doped crystals missed measurements by more, nearly always falling short, and sometimes had the wrong sign.", "The highest power factor is sought among the dopings of 10¹⁷ to 10²¹ per cm³ that give the coefficient the carriers' own sign, and leave the Fermi level within 0.5 eV of the gap.", "Doping only moves the Fermi level in the static crystal's bands, which is crude at 10²¹ per cm³. Phonon drag and polarons are left out, and whether the crystal can be so doped or so heated isn't calculated.", "The remaining notes are on the crystal's structure and ground state.", "r²SCAN binds monovalent Cu in oxides too weakly against divalent Cu and the metal, by about 0.1 eV for each Cu atom in our test against measurement. So it makes Cu₂O unstable against CuO and Cu, though the real one is stable.", "r²SCAN puts Cu's and Ag's filled d levels too high, so such a compound's gap is typically 0.8 to 1.5 eV too narrow, and can close."], "caution": "Some of these results are doubtful; see the notes after them.", "structure": {"cell": {"a": 2.976, "c": 11.924}, "sites": [["Ag", "1a", 0, 0, 0], ["Cu", "1d", "1/3", "2/3", 0.5], ["Ga", "2i", "2/3", "1/3", 0.2605], ["O", "2g", 0, 0, 0.1763], ["O", "2h", "1/3", "2/3", 0.3449]], "relaxed_in": "r²SCAN", "starting_structure": "a calculated one from the Open Quantum Materials Database"}, "values": {"net_doping_per_cm3": [1e+18, 1e+19, 1e+20, 1e+21], "seebeck_coefficient_microvolt_per_K": {"300 K": [-398, -208, -67, null], "600 K": [-490, -294, -121, null], "900 K": [-542, -345, -161, null]}, "seebeck_coefficient_with_scattering_by_density_of_states_microvolt_per_K": {"300 K": [-351, -165, -39, null], "600 K": [-438, -244, -78, null], "900 K": [-488, -292, -111, null]}, "seebeck_coefficient_by_axis_microvolt_per_K": {"a": {"300 K": [-398, -208, -67, null], "600 K": [-490, -295, -123, null], "900 K": [-546, -349, -167, null]}, "c": {"300 K": [-399, -209, -66, null], "600 K": [-488, -293, -118, null], "900 K": [-536, -339, -152, null]}}, "conductivity_over_relaxation_time_1e18_per_ohm_m_s": {"300 K": [0.058, 0.58, 5.3, null], "600 K": [0.055, 0.55, 5.1, null], "900 K": [0.051, 0.51, 4.8, null]}, "conductivity_over_relaxation_time_by_axis_1e18_per_ohm_m_s": {"a": {"300 K": [0.049, 0.49, 4.5, null], "600 K": [0.047, 0.46, 4.4, null], "900 K": [0.044, 0.44, 4.2, null]}, "c": {"300 K": [0.076, 0.76, 7.0, null], "600 K": [0.072, 0.71, 6.6, null], "900 K": [0.066, 0.66, 6.1, null]}}, "undoped_seebeck_coefficient_microvolt_per_K": {"900 K": -564}, "undoped_seebeck_coefficient_with_scattering_by_density_of_states_microvolt_per_K": {"900 K": -891}, "undoped_seebeck_coefficient_by_axis_microvolt_per_K": {"a": {"900 K": -348}, "c": {"900 K": -960}}, "undoped_conductivity_over_relaxation_time_1e18_per_ohm_m_s": {"900 K": 0.00044}, "undoped_conductivity_over_relaxation_time_by_axis_1e18_per_ohm_m_s": {"a": {"900 K": 0.00043}, "c": {"900 K": 0.00047}}, "undoped_carriers_of_each_sign_per_cm3": {"900 K": 7000000000000000.0}, "fermi_level_above_the_conduction_band_bottom_eV": {"300 K": [-0.05, 0.01, 0.15, null], "600 K": [-0.17, -0.04, 0.14, null], "900 K": [-0.3, -0.11, 0.11, null]}, "conductivity_mass_in_electron_masses": {"300 K": [0.48, 0.49, 0.53, null], "600 K": [0.51, 0.52, 0.55, null], "900 K": [0.55, 0.55, 0.59, null]}, "seebeck_mass_in_electron_masses": {"300 K": [0.48, 0.48, 0.49, null], "600 K": [0.48, 0.49, 0.49, null], "900 K": [0.48, 0.49, 0.48, null]}, "highest_power_factor_over_relaxation_time_1e10_W_per_m_K2_s": {"300 K": 2.9, "600 K": 7.6, "900 K": 12}, "doping_at_that_power_factor_per_cm3": {"300 K": 3e+19, "600 K": 7e+19, "900 K": 1e+20}, "seebeck_coefficient_at_that_power_factor_microvolt_per_K": {"300 K": -129, "600 K": -141, "900 K": -155}, "gap_of_these_bands_eV": 1.64}, "ground_state": {"method": "r²SCAN", "program": "dft", "energy_above_hull_meV_per_atom": 31, "magnetic_order": "none"}, "notes_on_the_results": {"notes": ["The bands are r²SCAN's, corrected by a fit to HSE06's own levels at 44 k-points. Near the edges the fit misses a point that is left out of it by about 3 meV, on average.", "The bands have a gap of 1.64 eV, against a gap of 0.60 eV in r²SCAN with spin–orbit coupling.", "Within 0.3 eV of their bottom, the conduction bands have minima at Γ (one valley).", "The sums count the calculated bands' states within 1.2 eV of the band edges, with BoltzTraP2's limit on the Fermi function's argument (fd._FD_XMAX) set to 60. For the second set, our script finds the mean squared velocity at each energy in bins of 0.005 meV, on up to eight randomly shifted k-meshes.", "BoltzTraP2 interpolated the bands from 270 k-points that symmetry leaves distinct, and misses further points near the edges by about 1 meV. The crystal's lattice planes lie up to 11.9 Å apart, so each k-point near a band edge was put on a line of 16 across the zone, at right angles to those planes. As a check, the sums were repeated with lines of half as many, and with a Fourier series that is smoother from one line to the next, each time with other random shifts. That changes the given tables of Seebeck coefficients and conductivities by 1% or less, with a coefficient's size taken as at least 86 μV/K and at most 500.", "The undoped values hang on the gap, and the coefficient above all on the assumption that electrons and holes have the same relaxation time. At 900 K they hold only for a perfect crystal, since a real one's defects can outnumber so few carriers. At 300 and 600 K so few carriers cross the gap that they aren't given.", "A null Seebeck coefficient at one doping is where the Fermi level would lie over 0.5 eV beyond the gap, which wasn't calculated."]}, "run_times": {"this_property": ["r²SCAN+SOC single point with band energies, 3 runs (8 atoms, 300 k-points): from 14 s (bands at 93 k-points) to 20 s (bands at 156 k-points) on 16 vCPUs, summing to 49 s.", "r²SCAN+SOC single point with band energies, 2 runs (8 atoms, 300 k-points): 15 s (bands at 7 k-points) and 22 s (bands at 14 k-points) on 4 vCPUs (AMD EPYC).", "Gaussian-process model of a hybrid's correction to the bands, 3 runs: 1 s each on 4 vCPUs (AMD EPYC), summing to 3 s.", "HSE06+SOC single point with band energies, 2 runs (8 atoms, 72 k-points, light settings): 75 s (bands at 12 k-points) and 96 s (bands at 18 k-points) on 16 vCPUs (AMD EPYC).", "BoltzTraP2, band interpolation and Boltzmann transport, 3 runs (8 atoms, 6 bands): from 14 s (158 irreducible k-points) to 32 s (270 irreducible k-points) on 4 vCPUs (AMD EPYC), summing to 65 s.", "BoltzTraP2, band interpolation and search for valleys (8 atoms, 6 bands, 120 irreducible k-points): 6 s on 4 vCPUs (AMD EPYC).", "Together these used 66 vCPU-minutes."]}}